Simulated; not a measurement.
{"formula": "ThH2Br2", "space_group": "R-3m", "property": "electric field gradients and quadrupole couplings", "method": {"name": "r²SCAN+rVV10", "program": "dft", "known_error": "In our tests on 74 crystals, 83 quadrupole couplings of various elements lay typically 10% from the measured ones, and within 25% four times in five, though small ones can be far off."}, "notes": ["The gradients are for atoms at rest. Vzz is the tensor's principal value of largest size. A coupling is the size of eQVzz/h, for the isotope's tabulated quadrupole moment Q (Stone, IAEA, INDC(NDS)-0833, 2021).", "Spin–orbit coupling is left out, which can move the gradients at and beside Th. In our tests it moved some heavy elements' by next to nothing, and Bi's in Bi₂Se₃ by over half.", "We haven't compared a gradient at Th with measurement, so the known error doesn't cover it.", "Our tests had no ²H.", "The remaining notes are on the crystal's structure and ground state.", "The gap in r²SCAN+rVV10 is typically 20 to 30% too narrow, by our tests.", "With spin–orbit coupling a gap in r²SCAN+rVV10 is usually too narrow, so it needn't be nearer the real one than the gap without."], "values": {"sites": {"Th": {"Vzz_1e21_V_per_m2": 33.3, "asymmetry": 0.0, "isotope": "229Th", "quadrupole_coupling_size_MHz": 2506, "highest_NQR_line_MHz": 752}, "H": {"Vzz_1e21_V_per_m2": -0.54, "asymmetry": 0.0, "isotope": "2H", "quadrupole_coupling_size_MHz": 0.037, "highest_NQR_line_MHz": 0.028}, "Br": {"Vzz_1e21_V_per_m2": 2.95, "asymmetry": 0.0, "Vzz_axis": "along c (towards a neighbouring H)", "isotope": "79Br", "quadrupole_coupling_size_MHz": 22.0, "highest_NQR_line_MHz": 11.0}}}, "structure": {"cell": {"a": 3.852, "c": 24.467}, "sites": [["Th", "3a", 0, 0, 0], ["H", "6c", 0, 0, 0.3149], ["Br", "6c", 0, 0, 0.4234]], "relaxed_in": "r²SCAN+rVV10", "starting_structure": "a calculated one from the Alexandria database"}, "ground_state": {"method": "r²SCAN+rVV10", "program": "dft", "energy_above_hull_meV_per_atom": 0, "magnetic_order": "none"}, "notes_on_the_results": {"notes": ["By Löwdin's projections, Br's p orbital along the axis of Vzz holds 1.73 electrons, and the two across it 1.77 each on average. These counts move charge from anions to cations, so they compare only between sites with like neighbours, and to about 0.03 electron. In our tests an imbalance of under 0.2 electron followed the gradient poorly."]}, "run_times": {"this_property": ["r²SCAN+rVV10 single point with electric field gradients (5 atoms, 432 k-points): 7 s on 4 vCPUs (Intel Xeon).", "r²SCAN+rVV10 single point (5 atoms, 432 k-points): 9 s on 4 vCPUs (Intel Xeon).", "Together these used 64 vCPU-seconds."]}}